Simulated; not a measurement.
{"film": "amorphous InGaZnO₄", "defect": "one added H", "method": "Plane-wave PAW DFT in VASP 6.6.1, with the potentials In_d, Ga_d_GW, Zn, O and H, at 450 eV, in a periodic amorphous cell of about 72 metal atoms, made self-consistent at the one k-point (¼, ¼, ¼). Each run begins with a rough one in PBEsol, which in a charged cell gives a BRMIX warning, as it starts from neutral atoms. Every run is a single point at a structure that r²SCAN relaxed in our DFT code, in a cell that a learned potential had quenched. A defect's structure is a minimum from a search about one site. It needn't be the lowest there, nor its charge the stable one. The cell has one defect for about 100 O, and a uniform background cancels any charge. Its O are matched to the perfect film's by the least movement, which also names any vacant site, and a distance from the defect is from the nearest of that site and its H. r²SCAN and LAK are meta-GGAs, and HSE06 is a screened hybrid. A hyperfine coupling, as ESR or ENDOR sees it, is between the cell's one unpaired electron and a nucleus, with the atoms at rest, scalar relativity and no spin–orbit coupling. It has an isotropic (Fermi contact) part and a dipolar one, and its principal values include both. The core's polarisation is included for O, and left out for the metals. The nuclear g-factors are 5.586 for ¹H, −0.758 for ¹⁷O, 1.231 for ¹¹⁵In, 1.344 for ⁶⁹Ga and 0.350 for ⁶⁷Zn, from PySCF's table. An atom's spin is that within its own sphere, so the atoms' spins add up to less than one, and H's small sphere holds only about 37% of a neutral H atom's. The spread is the share of the atoms over which the spin lies, by the participation ratio of their spins' sizes. The pattern's standard deviation is that in field of all the ESR lines together, resolved splittings included, from the couplings of all the cell's In, Ga and H, taken as those isotopes, over all directions, at a g of 2 and in a much greater field. It isn't one line's width, and where one nucleus gives most of it, ESR may see separate lines. In, Ga and Zn count as bonded to O within 2.65, 2.35 and 2.5 Å, and to H within 2.45, 2.2 and 2.25, and H to O within 1.3.", "film's_making": "The film is modelled by 8 cubic, periodic and stoichiometric cells of 168 atoms, with no surface and no hydrogen of their own. A learned potential cooled each from a melt, at 10 K/ps from 1,900 to 700 K, at no pressure. r²SCAN relaxed the cells to zero pressure, though a cube keeps a shear stress of about 1 GPa, and aged them: it put a vacancy (neutral, and +2) or a proton at each O, or a hydride beside each metal atom, relaxed, undid that and relaxed again, and kept any form that was over 0.04 eV lower with no O–O or metal–metal bond. A wider search can still find lower ones. A sputtered or ALD film isn't made so, and its structure may differ.", "known_errors": "Such a form is almost never the stable one, and many sites have none. Of about 2,100, 99% lay over the mean of the two neighbouring charges in HSE06, and a neutral H atom by 1.7 to 3.2 eV. In eight small radicals in r²SCAN, each element's largest principal values were on average within 3% of those of PySCF with all electrons. In another, whose spin lies in a p orbital of O, r²SCAN's isotropic part there was 50% too large, and HSE06's 4%. At a Zn with spin in its d shell, the core's term that is left out can exceed the isotropic coupling. In six defects' cells in r²SCAN, four k-points moved the largest isotropic coupling by at most 3%, though in three the gap closed, so a larger cell, which wasn't tried, might not hold the electron so. LAK's and HSE06's values are at r²SCAN's structure, and would differ at their own. No second code has repeated a film.", "lab_check": "Against the largest principal values at ten nuclei, of interstitial Zn in ZnSe, H in CaF₂, muonium in MgO and the radicals ZnH, GaO and InO, HSE06's median miss was 5%, with eight within 30%, which passes our bars of 15% and three quarters. r²SCAN's was 5%, and LAK's 6%. But the only Ga and In among them, in GaO and InO, were 46 and 68% too small in HSE06, 30 and 44% in r²SCAN, and 10 and 12% in LAK. We found no measured coupling of a vacancy, or in a film.", "series": "Hyperfine couplings: added H atoms in amorphous InGaZnO₄", "cell": {"name": "cell 1, site 162", "atoms_with_no_defect": "In24 Ga24 Zn24 O96", "side_Å": 12.93, "film's_density_g/cm³": 5.84}, "charge": "0", "hydrogen_is": "H on metal", "about_this_form": ["This form is a minimum in r²SCAN, but not in HSE06. Relaxing it in HSE06 in our DFT code led to another structure, with a move of 1.5 Å and a formation energy about 1.7 eV lower, whose highest electron lies in the conduction band. All values here, HSE06's included, are at r²SCAN's structure.", "The perfect film here is a lower form of the cell, to which the search for this defect led."], "electrons": "one fewer than O²⁻, OH⁻, H⁻ and H₂ need, as with a neutral H atom or a hole on O", "spin's_spread": {"r²SCAN": 0.077, "LAK": 0.081, "HSE06": 0.056}, "atom_with_the_most_spin_in_its_sphere": {"r²SCAN": "H 168", "LAK": "H 168", "HSE06": "H 168"}, "nuclei,_which_are_any_H_and_the_atoms_with_the_most_spin_or_contact_density": [{"nucleus": "¹H of atom 168", "neighbours_(and_how_many_O_each_metal_has)": "Zn at 1.61 Å (4 O), In at 1.98 Å (4 O); nearest O at 2.42 and 2.44 Å", "spin_in_s,_p_and_d": {"r²SCAN": "0.125 0.000 0.000", "LAK": "0.120 0.000 0.000", "HSE06": "0.168 0.000 0.000"}, "isotropic_coupling_MHz": {"HSE06": 645}, "principal_values_MHz": {"HSE06": [644, 644, 648]}}, {"nucleus": "¹⁷O of atom 75", "neighbours_(and_how_many_O_each_metal_has)": "Ga at 1.90 Å (4 O), Ga at 1.91 Å (4 O), Zn at 2.06 Å (4 O)", "from_the_defect_Å": 2.42, "in_the_perfect_film": "Ga at 1.89 Å (4 O), Ga at 1.89 Å (4 O), Zn at 1.95 Å (4 O)", "moved_from_there_Å": 0.28, "spin_in_s,_p_and_d": {"r²SCAN": "0.004 0.110 0.000", "LAK": "0.004 0.112 0.000", "HSE06": "0.005 0.123 0.000"}, "isotropic_coupling_MHz": {"HSE06": -33.7}, "principal_values_MHz": {"HSE06": [-10.0, -10.1, -81.0]}}, {"nucleus": "¹⁷O of atom 166", "neighbours_(and_how_many_O_each_metal_has)": "Zn at 1.95 Å (4 O), Ga at 1.95 Å (5 O), In at 2.15 Å (5 O), Zn at 2.22 Å (4 O)", "from_the_defect_Å": 2.44, "in_the_perfect_film": "Zn at 1.96 Å (4 O), Ga at 1.98 Å (5 O), Zn at 2.15 Å (4 O), In at 2.18 Å (5 O)", "moved_from_there_Å": 0.18, "spin_in_s,_p_and_d": {"r²SCAN": "0.004 0.092 0.000", "LAK": "0.004 0.093 0.000", "HSE06": "0.005 0.107 0.000"}, "isotropic_coupling_MHz": {"HSE06": -32.8}, "principal_values_MHz": {"HSE06": [-12.2, -12.5, -73.8]}}, {"nucleus": "⁶⁷Zn of atom 56", "neighbours": "O at 1.91, 2.06, 2.06 and 2.22 Å; H at 1.61 Å; nearest metal In at 2.94 Å", "from_the_defect_Å": 1.61, "in_the_perfect_film": "O at 1.95, 1.96, 2.00 and 2.15 Å; nearest metal In at 2.91 Å", "moved_from_there_Å": 0.08, "spin_in_s,_p_and_d": {"r²SCAN": "-0.001 -0.004 0.089", "LAK": "-0.001 -0.006 0.094", "HSE06": "-0.001 -0.003 0.088"}, "isotropic_coupling_MHz": {"HSE06": -5.4}, "principal_values_MHz": {"HSE06": [-11.9, 17.0, -21.2]}}, {"nucleus": "⁶⁷Zn of atom 49", "neighbours": "O at 1.91, 1.93, 1.96 and 2.00 Å; nearest metal Zn at 2.96 Å", "from_the_defect_Å": 6.22, "in_the_perfect_film": "O at 1.92, 1.94, 1.96 and 2.00 Å; nearest metal Zn at 2.96 Å", "moved_from_there_Å": 0.02, "spin_in_s,_p_and_d": {"r²SCAN": "-0.001 0.000 0.010", "LAK": "-0.001 0.000 0.013", "HSE06": "0.000 0.000 0.001"}, "isotropic_coupling_MHz": {"HSE06": -0.9}, "principal_values_MHz": {"HSE06": [-0.7, -0.9, -1.1]}}, {"nucleus": "¹¹⁵In of atom 1", "neighbours": "O at 2.05, 2.06, 2.06 and 2.07 Å; H at 1.98 Å; nearest metal Zn at 2.98 Å", "from_the_defect_Å": 1.98, "in_the_perfect_film": "O at 2.04, 2.05, 2.08, 2.09 and 2.32 Å; nearest metal Zn at 2.94 Å", "moved_from_there_Å": 0.14, "spin_in_s,_p_and_d": {"r²SCAN": "-0.008 -0.004 0.020", "LAK": "-0.007 -0.005 0.019", "HSE06": "-0.011 -0.005 0.022"}, "isotropic_coupling_MHz": {"HSE06": -294}, "principal_values_MHz": {"HSE06": [-267, -301, -313]}}, {"nucleus": "⁶⁹Ga of atom 46", "neighbours": "O at 1.81, 1.84, 1.86 and 1.91 Å; nearest metal Zn at 3.10 Å", "from_the_defect_Å": 2.97, "in_the_perfect_film": "O at 1.81, 1.84, 1.86 and 1.89 Å; nearest metal Zn at 3.09 Å", "moved_from_there_Å": 0.06, "spin_in_s,_p_and_d": {"r²SCAN": "-0.001 -0.002 0.000", "LAK": "-0.002 -0.002 0.000", "HSE06": "-0.001 -0.002 0.000"}, "isotropic_coupling_MHz": {"HSE06": -20.2}, "principal_values_MHz": {"HSE06": [-19.9, -20.0, -20.6]}}, {"nucleus": "¹¹⁵In of atom 19", "neighbours": "O at 2.13, 2.14, 2.19, 2.27, 2.30 and 2.34 Å; nearest metal Zn at 3.09 Å", "from_the_defect_Å": 4.17, "in_the_perfect_film": "O at 2.15, 2.16, 2.18, 2.28, 2.33 and 2.35 Å; nearest metal In at 3.12 Å", "moved_from_there_Å": 0.07, "spin_in_s,_p_and_d": {"r²SCAN": "-0.001 -0.001 0.000", "LAK": "-0.001 -0.001 0.000", "HSE06": "-0.001 -0.001 0.000"}, "isotropic_coupling_MHz": {"HSE06": -23.6}, "principal_values_MHz": {"HSE06": [-22.3, -23.6, -24.9]}}, {"nucleus": "¹¹⁵In of atom 3", "neighbours": "O at 2.08, 2.10, 2.13, 2.15 and 2.16 Å; nearest metal Zn at 2.94 Å", "from_the_defect_Å": 4.05, "in_the_perfect_film": "O at 2.08, 2.10, 2.12, 2.16 and 2.18 Å; nearest metal Zn at 2.91 Å", "moved_from_there_Å": 0.1, "spin_in_s,_p_and_d": {"r²SCAN": "-0.001 0.000 0.001", "LAK": "-0.002 -0.001 0.001", "HSE06": "-0.001 0.000 0.000"}, "isotropic_coupling_MHz": {"HSE06": -39.8}, "principal_values_MHz": {"HSE06": [-38.4, -40.1, -41.0]}}], "ESR_pattern's_standard_deviation_mT": {"whole": {"r²SCAN": 24.7, "LAK": 22.0, "HSE06": 32.9}, "without_the_nucleus_that_adds_most": {"r²SCAN": 10.5, "LAK": 10.4, "HSE06": 13.0}}, "run_times": ["r²SCAN single point with spin, and hyperfine couplings, in VASP (169 atoms): 2,721 s on 16 vCPUs (AMD EPYC).", "LAK single point with spin, and hyperfine couplings, in VASP (169 atoms): 2,044 s on 16 vCPUs (AMD EPYC).", "HSE06 single point with spin, and hyperfine couplings, in VASP (169 atoms): 3,832 s on 32 vCPUs (Intel Xeon)."]}